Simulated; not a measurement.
{"material": "amorphous SiO₂/largely crystalline HfO₂ with an oxide layer of Be", "family": "dipole layers between amorphous silica and largely crystalline hafnia", "design": {"dopant": "Be", "codopant": null, "share": 50}, "added_cations_1e14_per_cm2": {"Be": 7.26}, "method": "Learned potentials made this structure. NEP89 quenched the two films, and PET-MAD relaxed them, and then, with every mass set to 25 u, melted the middle of the stack at 5000 K, held it at 3200 K for 4.5 ps, cooled it to 1400 K in 9 ps and then to 100 K, and relaxed it. r²SCAN at 500 eV (PAW, Γ point, dipole correction) then relaxed it for up to 12 steps, towards 0.12 eV/Å. Atoms tagged 0 stayed where the potentials put them, and those tagged 2 moved as one body. The undoped stacks' and crystalline oxides' values were calculated beforehand in the DFT code, with the same PAW files. A threshold shift is the vacuum step of a blank, which is the same stack with a layer of HfO₂, less this stack's.", "check_against_measurements": "This method missed its check: for six elements, differences between mean shifts were 0.32 V off, where 0.25 was allowed and predicting no change gives 0.44. That supports a large change's direction, and not its size. The other quantities are unchecked. No measured shift was compared for Be.", "limits": "There is no silicon channel, gate metal or fixed charge, and the layer was put at the interface by hand. The potentials have no explicit long-range electrostatics. PET-MAD's energies favour large dipoles more than r²SCAN's do, so it probably exaggerates differences between layers. The slab's free faces can set its gap. The melt's height is fixed by an assumed volume for each oxide, which the added thickness mostly repeats.", "note": "This is one small glass. Its step scatters from glass to glass by 0.6 to 1.2 V, depending on the layer, so only the mean of many is a prediction. A state's shares are as the DFT code divides it among the atoms, and another division would give other shares.", "zero_of_the_shifts": "The blank only adds HfO₂ to HfO₂, which should shift nothing, yet its vacuum step lies 0.26 ± 0.05 V from that of the stack with no layer, for an unknown cause. So the zero of these shifts is unsure by about that much, and those from the blank were mostly more negative than the measured ones.", "threshold_shift_of_all_cells_V": {"mean": 0.151, "standard_error": 0.078, "cells": 127, "mean_from_the_stack_with_no_layer": 0.411}, "r2SCAN": {"vacuum_step_hafnia_less_silica_eV": -2.679, "slab_gap_eV": 3.264, "highest_filled_state_shares": {"O": 0.94, "Si": 0.04, "Hf": 0.0, "Be": 0.02}, "lowest_empty_state_shares": {"O": 0.42, "Si": 0.0, "Hf": 0.57, "Be": 0.01}, "threshold_shift_V": 0.838, "largest_force_left_eV_per_angstrom": 0.073, "dopants": {"Be": {"effective_coordination_number": 3.35, "oxygen_bond_angstrom": 1.573, "share_of_its_oxygens_on_Si": 0.38, "share_of_its_oxygens_on_Hf": 0.83}}, "Si_O_Si_bridges": 40, "oxygens_on_one_Si": 16, "O_O_bonds": 0}, "structure_from_the_learned_potentials": {"cell_angstrom": [10.5, 10.5, 28.0], "elements": "O Si O Si O O Si Si O Si O Si O O O O Si O O O O Si Si O O O Si O O O O O Si O O O O Si O O O O Si O O Si Si Si O O O Si O O Si O O O O O O Si Si O O O O O Si Si Si Si O Hf O O Hf O O O Hf Hf O O O Hf O Hf O Hf O O Hf O O O O Hf O O O O O Hf Hf O O Hf Hf O O Hf Hf O Hf O O Hf O O O O O O O O Hf O Hf O Hf O O O O O O Hf O O O Hf Hf Hf O Be Be Be Be O O O Be O Be O Be O Be O", "tags": "0011100001111100010101111001100101010111011010111111001101100000000000111122222221121211112122221211111121212222222221211112222111221212111121111111111111111111", "positions_angstrom": [[10.264, 2.8, 5.552], [2.263, 7.018, 7.096], [2.065, 3.844, 12.617], [10.393, 6.39, 14.91], [3.904, 7.403, 10.938], [3.798, 2.827, 8.341], [10.419, 5.594, 7.591], [8.931, 3.667, 6.06], [3.517, 6.931, 6.093], [4.449, 8.635, 11.823], [3.925, 0.888, 9.948], [3.405, 2.447, 9.862], [9.088, 2.255, 9.926], [0.986, 0.024, 11.298], [2.628, 7.058, 8.676], [5.298, 7.05, 7.917], [6.586, 6.3, 8.509], [7.585, 3.829, 11.177], [7.691, 7.498, 8.574], [8.76, 6.362, 10.661], [1.378, 5.684, 6.913], [8.011, 0.56, 13.54], [2.064, 0.076, 12.555], [9.16, 7.14, 14.265], [6.51, 1.501, 10.132], [4.754, 1.205, 6.4], [3.985, 2.627, 6.736], [5.47, 9.587, 10.954], [0.062, 4.797, 14.535], [5.816, 10.239, 8.37], [1.142, 0.468, 6.182], [3.172, 9.415, 12.413], [9.658, 3.0, 8.622], [1.338, 10.415, 14.005], [2.437, 2.69, 6.188], [2.951, 1.429, 12.669], [10.167, 6.987, 8.368], [7.455, 5.432, 11.111], [4.222, 3.179, 11.132], [4.48, 3.88, 16.264], [7.506, 3.908, 5.274], [1.409, 8.137, 10.621], [5.443, 0.298, 9.864], [3.308, 9.922, 7.492], [7.967, 1.443, 12.21], [5.055, 7.336, 6.33], [0.639, 9.443, 10.1], [9.061, 7.466, 9.462], [6.328, 5.74, 9.994], [6.29, 5.115, 17.234], [9.559, 8.913, 10.028], [3.492, 2.949, 12.577], [1.452, 8.335, 6.588], [1.031, 9.946, 8.588], [2.474, 6.976, 10.268], [1.909, 2.865, 10.203], [5.306, 8.948, 6.106], [1.915, 5.58, 10.71], [5.286, 8.093, 13.105], [5.923, 6.235, 5.464], [10.247, 4.506, 8.774], [1.723, 9.815, 7.167], [6.281, 4.722, 6.035], [6.855, 5.044, 7.525], [4.933, 3.802, 6.107], [8.547, 2.899, 7.443], [9.44, 5.187, 6.37], [0.447, 2.175, 8.037], [0.943, 2.064, 6.467], [4.836, 10.209, 7.064], [2.741, 6.592, 15.307], [7.751, 2.254, 10.848], [4.456, 3.345, 13.818], [0.315, 0.366, 15.602], [0.728, 6.499, 22.662], [0.723, 8.941, 22.724], [9.478, 2.553, 22.301], [2.474, 6.548, 20.704], [4.224, 6.498, 22.661], [2.475, 1.301, 20.72], [2.474, 7.794, 22.293], [0.722, 4.093, 16.649], [1.362, 7.014, 14.563], [9.474, 9.273, 20.911], [7.042, 5.924, 12.585], [5.977, 2.553, 22.302], [4.239, 0.138, 19.042], [6.034, 1.325, 18.611], [9.36, 1.044, 14.318], [2.572, 6.559, 18.573], [5.972, 6.552, 20.703], [0.227, 9.249, 16.801], [0.727, 5.136, 21.186], [2.475, 4.019, 20.904], [7.726, 8.941, 22.726], [0.726, 3.698, 22.72], [7.828, 9.499, 13.302], [9.475, 7.797, 22.294], [8.792, 0.367, 16.753], [5.211, 8.176, 17.998], [7.56, 10.5, 19.098], [3.592, 7.93, 15.604], [7.731, 5.219, 19.126], [9.438, 6.093, 18.371], [4.225, 10.388, 21.202], [2.482, 8.431, 18.09], [9.478, 6.549, 20.707], [8.355, 2.294, 15.95], [7.726, 10.389, 21.204], [5.977, 4.024, 20.907], [7.726, 1.256, 22.679], [2.476, 2.551, 22.302], [0.725, 10.388, 21.203], [9.479, 4.019, 20.902], [7.729, 5.135, 21.183], [0.729, 1.254, 22.678], [4.223, 8.939, 22.722], [9.204, 9.676, 18.241], [4.226, 1.253, 22.677], [2.319, 5.802, 16.721], [4.332, 5.523, 18.884], [5.347, 0.714, 16.856], [1.688, 3.201, 18.108], [5.976, 9.277, 20.914], [7.729, 3.698, 22.717], [5.976, 1.305, 20.72], [5.974, 7.795, 22.293], [3.703, 5.562, 14.55], [7.341, 7.588, 13.61], [7.25, 2.643, 17.694], [4.225, 5.135, 21.185], [2.474, 9.274, 20.911], [7.453, 3.815, 15.037], [9.476, 1.3, 20.721], [0.798, 5.653, 18.999], [7.724, 6.501, 22.657], [2.315, 0.347, 17.107], [2.782, 1.703, 18.647], [0.548, 10.231, 19.06], [8.252, 7.748, 18.267], [4.225, 3.696, 22.718], [5.802, 4.848, 15.074], [4.116, 9.5, 17.022], [6.205, 6.668, 18.582], [9.163, 4.278, 17.363], [1.308, 4.049, 13.934], [4.772, 4.146, 17.746], [3.499, 3.861, 15.05], [4.961, 8.092, 14.702], [4.493, 2.795, 18.627], [6.959, 1.12, 14.706], [10.282, 6.343, 16.552], [7.586, 4.186, 17.828], [2.019, 3.472, 15.179], [1.8, 4.15, 11.036], [5.328, 9.461, 15.322], [1.406, 9.592, 17.859], [6.188, 6.887, 15.09], [5.923, 0.316, 15.475], [10.406, 2.295, 16.203]]}, "structure_after_r2SCAN": {"cell_angstrom": [10.5, 10.5, 28.0], "elements": "O Si O Si O O Si Si O Si O Si O O O O Si O O O O Si Si O O O Si O O O O O Si O O O O Si O O O O Si O O Si Si Si O O O Si O O Si O O O O O O Si Si O O O O O Si Si Si Si O Hf O O Hf O O O Hf Hf O O O Hf O Hf O Hf O O Hf O O O O Hf O O O O O Hf Hf O O Hf Hf O O Hf Hf O Hf O O Hf O O O O O O O O Hf O Hf O Hf O O O O O O Hf O O O Hf Hf Hf O Be Be Be Be O O O Be O Be O Be O Be O", "tags": "0011100001111100010101111001100101010111011010111111001101100000000000111122222221121211112122221211111121212222222221211112222111221212111121111111111111111111", "positions_angstrom": [[10.264, 2.8, 5.552], [2.263, 7.018, 7.096], [2.287, 3.886, 12.625], [10.633, 6.411, 14.719], [3.98, 7.442, 10.884], [3.798, 2.827, 8.341], [10.419, 5.594, 7.591], [8.931, 3.667, 6.06], [3.517, 6.931, 6.093], [4.567, 8.674, 11.74], [3.953, 0.897, 9.956], [3.454, 2.464, 9.868], [9.127, 2.23, 9.92], [1.083, 0.061, 11.256], [2.628, 7.058, 8.676], [5.298, 7.05, 7.917], [6.586, 6.3, 8.509], [7.649, 3.86, 11.114], [7.691, 7.498, 8.574], [8.686, 6.49, 10.758], [1.378, 5.684, 6.913], [8.195, 0.674, 13.514], [2.193, 0.106, 12.476], [9.406, 7.098, 13.983], [6.532, 1.562, 10.078], [4.754, 1.205, 6.4], [3.985, 2.627, 6.736], [5.586, 9.632, 10.9], [0.308, 4.796, 14.489], [5.816, 10.239, 8.37], [1.142, 0.468, 6.182], [3.304, 9.45, 12.356], [9.658, 3.0, 8.622], [1.453, 10.404, 13.911], [2.437, 2.69, 6.188], [3.074, 1.456, 12.66], [10.167, 6.987, 8.368], [7.426, 5.443, 11.138], [4.345, 3.184, 11.094], [4.873, 4.107, 16.234], [7.506, 3.908, 5.274], [1.456, 8.159, 10.635], [5.48, 0.347, 9.835], [3.308, 9.922, 7.492], [7.981, 1.482, 12.168], [5.055, 7.336, 6.33], [0.679, 9.454, 10.099], [9.063, 7.496, 9.461], [6.321, 5.764, 10.008], [6.889, 5.512, 16.899], [9.593, 8.925, 10.045], [3.682, 2.956, 12.568], [1.452, 8.335, 6.588], [1.031, 9.946, 8.588], [2.524, 7.004, 10.27], [1.978, 2.91, 10.24], [5.306, 8.948, 6.106], [1.973, 5.624, 10.765], [5.493, 8.173, 12.974], [5.923, 6.235, 5.464], [10.247, 4.506, 8.774], [1.723, 9.815, 7.167], [6.281, 4.722, 6.035], [6.855, 5.044, 7.525], [4.933, 3.802, 6.107], [8.547, 2.899, 7.443], [9.44, 5.187, 6.37], [0.447, 2.175, 8.037], [0.943, 2.064, 6.467], [4.836, 10.209, 7.064], [3.017, 6.673, 15.116], [7.776, 2.283, 10.804], [4.678, 3.33, 13.783], [0.511, 0.482, 15.486], [1.0, 6.577, 22.477], [0.995, 9.019, 22.539], [9.75, 2.631, 22.116], [2.746, 6.626, 20.519], [4.496, 6.576, 22.476], [2.747, 1.379, 20.535], [2.746, 7.872, 22.108], [1.028, 4.208, 16.602], [1.621, 6.99, 14.351], [9.746, 9.351, 20.726], [7.012, 5.839, 12.655], [6.249, 2.631, 22.116], [4.464, 0.159, 18.875], [6.261, 1.485, 18.424], [9.57, 1.225, 14.2], [2.94, 6.708, 18.383], [6.244, 6.63, 20.518], [0.376, 9.33, 16.685], [0.999, 5.214, 21.001], [2.747, 4.097, 20.719], [7.998, 9.019, 22.541], [0.998, 3.776, 22.535], [8.083, 9.596, 13.337], [9.747, 7.875, 22.109], [9.073, 0.579, 16.682], [5.108, 8.019, 17.885], [7.768, 10.614, 18.922], [3.803, 8.053, 15.394], [7.997, 5.311, 18.964], [9.706, 6.215, 18.166], [4.497, 10.465, 21.017], [2.608, 8.543, 17.915], [9.75, 6.627, 20.522], [8.652, 2.507, 15.818], [7.998, 10.467, 21.019], [6.249, 4.101, 20.722], [7.999, 1.334, 22.494], [2.748, 2.629, 22.117], [0.997, 10.466, 21.018], [9.751, 4.097, 20.717], [8.001, 5.213, 20.998], [1.001, 1.332, 22.493], [4.495, 9.017, 22.537], [9.459, 9.845, 18.122], [4.499, 1.331, 22.492], [2.592, 5.94, 16.567], [4.624, 5.466, 18.716], [5.5, 0.827, 16.743], [1.946, 3.243, 18.041], [6.248, 9.355, 20.729], [8.001, 3.776, 22.532], [6.248, 1.383, 20.535], [6.247, 7.873, 22.108], [4.061, 5.67, 14.431], [7.598, 7.666, 13.387], [7.427, 2.846, 17.535], [4.497, 5.213, 21.0], [2.746, 9.352, 20.726], [7.743, 3.948, 14.849], [9.748, 1.378, 20.536], [1.092, 5.768, 18.762], [7.996, 6.578, 22.472], [2.513, 0.38, 16.855], [2.922, 1.646, 18.48], [0.871, 10.45, 18.874], [8.467, 7.89, 18.158], [4.497, 3.774, 22.533], [6.156, 5.084, 14.927], [4.294, 9.564, 16.867], [6.548, 6.817, 18.351], [9.454, 4.361, 17.225], [1.585, 4.077, 13.945], [4.709, 4.139, 17.745], [3.871, 3.958, 15.011], [5.239, 8.229, 14.556], [4.607, 2.789, 18.534], [7.199, 1.241, 14.707], [10.487, 6.496, 16.36], [7.849, 4.378, 17.624], [2.375, 3.616, 15.188], [1.929, 4.188, 11.076], [5.547, 9.589, 15.217], [1.596, 9.683, 17.645], [6.523, 7.146, 14.949], [6.109, 0.456, 15.385], [10.725, 2.427, 16.051]]}, "run_times": ["melt and quench of 2 cells with the learned potential PET-MAD, 64 runs (160 atoms): 2,552 to 5,423 s each on 4 vCPUs (AMD EPYC, Intel Xeon).", "r²SCAN relaxation, 127 runs (160 atoms): 100 to 763 s each on 16 vCPUs (AMD EPYC, Intel Xeon).", "HSE06 single point, 4 runs (160 atoms): 381 to 795 s each on 16 vCPUs (AMD EPYC, Intel Xeon)."]}